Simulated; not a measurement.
{"formula": "Fe6Ni5Zn", "space_group": "Cmmm", "property": "plasma frequency and Fermi velocity", "method": {"name": "r²SCAN", "program": "The DFT code and BoltzTraP2 26.3.1", "known_error": "In our tests on 28 metals, its plasma frequencies missed the measured ones by 13% in the median and were mostly too high, most of all in the magnets Fe and FeSn, at 1.7 and 2.6 times the measured."}, "notes": ["BoltzTraP2 interpolated the bands from 605 irreducible k-points. The sums over the Fermi surface are at 300 K, without spin–orbit coupling. The plasma frequency is Drude's, unscreened. All electrons are taken to have one mean free path λ, which isn't calculated. Correlations that make electrons heavier are left out.", "These are the figures of the magnetic order that is given, and can change much with that order.", "The remaining notes are on the crystal's structure and ground state.", "r²SCAN puts the magnetic metals Cr, Fe and Co too low in energy beside many of their compounds, so one that has been made can seem unstable, most of all where that element is among its competing phases.", "r²SCAN can give a metal moments that are too large, or that the real one lacks, and can choose the wrong order."], "structure": {"cell": {"a": 3.555, "b": 10.603, "c": 7.25}, "sites": [["Fe", "4k", 0, 0, 0.2422], ["Fe", "8n", 0, 0.3315, 0.2445], ["Ni", "2b", 0.5, 0, 0], ["Ni", "4i", 0, 0.1665, 0], ["Ni", "4j", 0, 0.1678, 0.5], ["Zn", "2c", 0.5, 0, 0.5]], "relaxed_in": "r²SCAN", "starting_structure": "a calculated one from the Alexandria database"}, "values": {"plasma_frequency_eV": 5.61, "rms_fermi_velocity_1e5_m_per_s": 4.71, "resistivity_times_mean_free_path_1e-16_ohm_m2": 9.82, "lowest_plasma_frequency_eV": 5.47, "highest_plasma_frequency_eV": 5.81, "resistivity_times_mean_free_path_along_best_axis_1e-16_ohm_m2": 8.07, "resistivity_times_mean_free_path_along_worst_axis_1e-16_ohm_m2": 12.1, "spin_polarisation_of_current_percent": 57}, "ground_state": {"method": "r²SCAN", "program": "dft", "energy_above_hull_meV_per_atom": 35, "magnetic_order": "ferromagnetic"}, "notes_on_the_results": {"notes": ["The plasma frequency is 5.81 eV along a, 5.53 along c and 5.47 along b, with a root mean square of 5.61.", "The resistivity times λ is 8.07 × 10⁻¹⁶ Ω m² along a, 10.1 along b and 12.1 along c, with a harmonic mean of 9.82.", "The mean plasma frequency is 4.97 eV for the majority spin and 2.60 eV for the minority spin, which add in squares. In these sums the two spins have 0.14 and 0.48 states per eV and atom, with root-mean-square velocities of 8.84 and 2.48 × 10⁵ m/s. With one relaxation time, the current's spin polarisation is 57%, in favour of the majority spin."]}, "run_times": {"this_property": ["r²SCAN single point with band energies, 6 runs (12 atoms, 750 k-points, spin-polarised): from 29 s (bands at 102 k-points) to 72 s (bands at 258 k-points) on 16 vCPUs (Intel Xeon), summing to 5.7 min.", "BoltzTraP2, band interpolation and Boltzmann transport, 3 runs (12 atoms): from 35 s (18 bands, 605 irreducible k-points) to 38 s (18 bands, 258 irreducible k-points) on 4 vCPUs (Intel Xeon), summing to 1.8 min.", "Together these used 98 vCPU-minutes."]}}